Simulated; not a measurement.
{"formula": "MgRh5Al6", "space_group": "Immm", "property": "electric field gradients and quadrupole couplings", "method": {"name": "r²SCAN", "program": "dft", "known_error": "In our tests on 74 crystals, 83 quadrupole couplings of various elements lay typically 10% from the measured ones, and within 25% four times in five, though small ones can be far off."}, "notes": ["The gradients are for atoms at rest. Vzz is the tensor's principal value of largest size. A coupling is the size of eQVzz/h, for the isotope's tabulated quadrupole moment Q (Stone, IAEA, INDC(NDS)-0833, 2021). A site's number counts its element's sites in the structure's order."], "caution": "Some of these results are doubtful; see the notes after them.", "structure": {"cell": {"a": 4.266, "b": 6.011, "c": 12.852}, "sites": [["Mg", "2a", 0, 0, 0], ["Rh", "2d", 0.5, 0, 0.5], ["Rh", "4i", 0, 0, 0.3337], ["Rh", "4j", 0.5, 0, 0.1618], ["Al", "4h", 0, 0.2343, 0.5], ["Al", "8l", 0, 0.2587, 0.1732]], "relaxed_in": "r²SCAN", "starting_structure": "a calculated one from the Alexandria database"}, "values": {"sites": {"Mg": {"Vzz_1e21_V_per_m2": -0.22, "asymmetry": 0.56, "isotope": "25Mg", "quadrupole_coupling_size_MHz": 1.06, "highest_NQR_line_MHz": 0.301}, "Rh1": {"Vzz_1e21_V_per_m2": 0.97, "asymmetry": 0.57}, "Rh2": {"Vzz_1e21_V_per_m2": 0.71, "asymmetry": 0.13}, "Rh3": {"Vzz_1e21_V_per_m2": -1.33, "asymmetry": 0.32}, "Al1": {"Vzz_1e21_V_per_m2": -0.82, "asymmetry": 0.57, "Vzz_axis": "along c", "isotope": "27Al", "quadrupole_coupling_size_MHz": 2.89, "highest_NQR_line_MHz": 0.822}, "Al2": {"Vzz_1e21_V_per_m2": 0.99, "asymmetry": 0.11, "Vzz_axis": "along its bonds to Mg and Rh", "isotope": "27Al", "quadrupole_coupling_size_MHz": 3.49, "highest_NQR_line_MHz": 1.05}}}, "ground_state": {"method": "r²SCAN", "program": "dft", "energy_above_hull_meV_per_atom": 62, "magnetic_order": "none"}, "notes_on_the_results": {"notes": ["By Löwdin's projections, Al1's p orbital along the axis of Vzz holds 0.80 electrons, and the two across it 0.80 each on average; Al2's p orbital along the axis of Vzz holds 0.74 electrons, and the two across it 0.76 each on average. These counts move charge from anions to cations, so they compare only between sites with like neighbours, and to about 0.03 electron. In our tests an imbalance of under 0.2 electron followed the gradient poorly.", "At Mg, Rh1, Rh2 and Rh3, a coarser mesh of k-points may change the gradient by up to a quarter, or by 0.04 × 10²¹ V/m² where it is small."]}, "run_times": {"this_property": ["r²SCAN single point with electric field gradients (12 atoms, 1,125 k-points): 12 s on 16 vCPUs (AMD EPYC).", "r²SCAN single point with electric field gradients (12 atoms, 540 k-points): 24 s on 4 vCPUs (Intel Xeon).", "r²SCAN single point (12 atoms, 540 k-points): 38 s on 4 vCPUs (Intel Xeon).", "Together these used 7.3 vCPU-minutes."]}}